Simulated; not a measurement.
{"formula": "YAu7Ga5", "space_group": "Imm2", "property": "relaxed structure and formation energy", "method": {"name": "r²SCAN", "program": "dft", "known_error": "On alloys and other crystals with few anions or none in our tests, it missed measured formation enthalpies by 0.05 eV per atom and volumes by 1.5% on average. Its competing phases and elements may have used any of our builds. Put on one zero, their energies agreed within 0.13 meV per atom in nine of ten, but about one magnetic run in fifty ended in another state."}, "notes": ["A learned potential took the relaxation's first steps, and DFT finished it. No distortion of lower symmetry was looked for, except any that an order of spins or orbitals brings, so the crystal may be unstable against one.", "The values with spin–orbit coupling rest on a further run, with no atom moved. All the others leave it out.", "The hull is built from a list of measured and predicted phases of these elements, in the same method. Most of those were relaxed by a learned potential and then loosely by DFT, which in a few left the potential's cell as it was.", "In our tests the cohesive energies of 22 transition metals missed by 0.4 eV per atom on average, and a compound carries its elements' errors in proportion.", "The states at the Fermi level are averaged over about 0.1 eV.", "A label such as Au1 counts that element's sites, in the structure's order.", "The formation energy is relative to hcp Y (ferromagnetic in r²SCAN, unlike the real metal; the moments lower that metal by about 40 meV per Y atom), fcc Au and α-Ga.", "Our list of phases has no other structure of this formula, so none was compared."], "structure": {"cell": {"a": 5.508, "b": 9.36, "c": 9.024}, "sites": [["Y", "2a", 0, 0, 0], ["Au", "2a", 0, 0, 0.3194], ["Au", "2a", 0, 0, 0.6729], ["Au", "2b", 0, 0.5, 0.2741], ["Au", "4d", 0, 0.3141, 0.5249], ["Au", "4d", 0, 0.3297, -0.002], ["Ga", "2b", 0, 0.5, 0.755], ["Ga", "8e", 0.2432, 0.2557, 0.2614]], "relaxed_in": "r²SCAN", "before_relaxation": {"source": "a calculated one from the Alexandria database", "space_group": "Imm2", "cell": {"a": 5.647, "b": 9.394, "c": 9.094}, "sites": [["Y", "2a", 0, 0, 0], ["Au", "2a", 0, 0, 0.3221], ["Au", "2a", 0, 0, 0.6713], ["Au", "2b", 0, 0.5, 0.2805], ["Au", "4d", 0, 0.3089, 0.5264], ["Au", "4d", 0, 0.3323, 0.0001], ["Ga", "2b", 0, 0.5, 0.752], ["Ga", "8e", 0.2431, 0.2562, 0.2634]]}}, "values": {"formation_energy_eV_per_atom": -0.29, "energy_above_hull_meV_per_atom": 97, "cohesive_energy_eV_per_atom": 3.54, "band_gap_eV": 0.0, "states_at_fermi_level_per_eV_per_atom": 0.21, "unenhanced_sommerfeld_coefficient_mJ_per_K2_per_mol_of_atoms": 0.5, "density_g_per_cm3": 12.97, "volume_Å3_per_atom": 17.89, "magnetic_order": "none", "formation_energy_with_spin_orbit_eV_per_atom": -0.297, "band_gap_with_spin_orbit_eV": 0.0, "states_at_fermi_level_with_spin_orbit_per_eV_per_atom": 0.22, "dimensions_of_bonding": 3, "is_polar": true, "nearest_neighbours_Å": {"Au–Ga": 2.64, "Y–Au": 2.88}, "neighbours": {"Y": "10 Au at 2.88 to 3.43 Å and 4 Ga at 3.44 Å", "Au1": "6 Ga (4 at 2.79 and 2 at 2.81 Å), 1 Y at 2.88 Å and 7 Au (1 at 3.19, 2 at 3.48 and 4 at 3.57 Å)", "Au2": "4 Ga at 2.81 Å, 9 Au at 2.90 to 3.55 Å and 1 Y at 2.95 Å", "Au3": "4 Ga at 2.65 Å, 6 Au (2 at 2.85, 2 at 2.90 and 2 at 2.96 Å) and 2 Y at 3.43 Å [distorted icosahedron]", "Au4": "5 Ga (2 at 2.64, 1 at 2.71 and 2 at 2.78 Å), 6 Au at 2.85 to 3.48 Å and 2 Y at 3.27 Å", "Au5": "5 Ga (2 at 2.68, 1 at 2.71 and 2 at 2.81 Å), 8 Au at 2.96 to 3.57 Å and 1 Y at 3.09 Å", "Ga1": "6 Au (4 at 2.71 and 2 at 2.81 Å) and 4 Ga at 2.78 Å", "Ga2": "7 Au at 2.64 to 2.81 Å, 3 Ga (1 at 2.68, 1 at 2.78 and 1 at 2.83 Å) and 1 Y at 3.44 Å"}, "lowest_mixture_of_other_formulas": [{"formula": "AuGa", "space_group": "Pnma", "share_of_atoms": 0.513, "formation_energy_eV_per_atom": -0.219, "structure_is_from": "the Materials Project"}, {"formula": "Y2Au9Ga3", "space_group": "C2/c", "share_of_atoms": 0.359, "formation_energy_eV_per_atom": -0.525, "structure_is_from": "Alexandria"}, {"formula": "YAu2Ga2", "space_group": "P4/nmm", "share_of_atoms": 0.128, "formation_energy_eV_per_atom": -0.667, "structure_is_from": "OQMD"}], "energy_above_that_mixture_meV_per_atom": 97}, "notes_on_the_results": {"notes": ["No lower state came from starting with parallel spins."]}, "run_times": {"relaxation_and_ground_state": ["The learned potential PET-MAD, first guess at the structure, which DFT may not use (13 atoms): 12 s on 4 vCPUs (AMD EPYC).", "r²SCAN single point, 4 runs (13 atoms): from 19 s (45 k-points, spin-polarised) to 50 s (160 k-points, spin-polarised, light settings) on 4 vCPUs (Intel Xeon), summing to 2.4 min.", "r²SCAN single point (13 atoms, 384 k-points): 17 s on 16 vCPUs (Intel Xeon).", "r²SCAN relaxation, 2 runs (13 atoms): 11 s (180 k-points, 6 steps) and 46 s (384 k-points, 5 steps) on 16 vCPUs.", "r²SCAN single point with band energies (13 atoms, 180 k-points, bands at 182 k-points): 14 s on 16 vCPUs (AMD EPYC).", "r²SCAN single point with density of states (13 atoms, 108 k-points, 864-point k-mesh for the density of states): 10 s on 16 vCPUs (AMD EPYC).", "r²SCAN+SOC single point with density of states (13 atoms, 108 k-points, 864-point k-mesh for the density of states): 84 s on 16 vCPUs (Intel Xeon).", "Together these used 59 vCPU-minutes."]}}